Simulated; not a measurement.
{"formula": "BN", "crystal": "cubic BN", "space_group": "F-43m", "property": "how much a point defect lowers the lattice thermal conductivity", "of": {"defect": "C between the atoms", "charge": 1, "unpaired_electrons": 1, "masses_amu": {"C": 12.0}, "1e20_per_cm3_as_percent_of_the_atoms": 0.059}, "series": ["Defects between the atoms in cubic BN, at a charge of +1, as scatterers of heat", "C between the atoms in cubic BN, at each charge, as a scatterer of heat", "C between the atoms in different crystals, at a charge of +1, as a scatterer of heat"], "method": {"programs": "VASP 6.6.1 for the forces, phono3py 4.13 for three-phonon scattering and the Boltzmann equation, FourPhonon 1.3 for four-phonon scattering, and our own scripts for the sum over the three lowest branches, isotope scattering (by Tamura's formula), relaxations, force constants and T-matrix", "steps": ["The defect's spin and starting structure were taken from a separate search of ours in VASP, among several structures. By that search's energies in r²SCAN, set against HSE06's band edges, this is its stable charge for Fermi levels from 1.08 to 2.64 eV above the valence-band top, in a gap of 5.79 eV.", "It was relaxed in r²SCAN in supercells of 64 and 216 sites, and from r²SCAN's structure in HSE06 and in PBEsol in 64, each at that method's own lattice constants, in a uniform background charge, with its spin held. Since one k-point can distort a defect in the small supercell, r²SCAN relaxed it there with 4 symmetric ones, and the force that one alone then leaves was taken out of the other two methods' relaxations. Its distances and stretching constants are given for the large supercell in r²SCAN, and for the small one in the other two. ", "In each of those, force constants were calculated for the guest and its first neighbours, and for any far-moved or spin-bearing atoms and their neighbours, by moves of ±0.02 Å, with symmetry used for equivalent atoms. In r²SCAN's small supercell that was done for the nearest 16 atoms, out to about the second neighbours, and every method takes the outer ones' part from there. HSE06 and PBEsol take the change from the small supercell to the large one from r²SCAN. Further out, to about 7 Å, the change in the force constants comes from the defect's strain and the pure crystal's third-order constants.", "Each phonon's rate of scattering is the T-matrix's, which holds to all orders for one defect in an endless crystal (after Mingo and others, 2010). It's averaged over the defect's orientations, multiplied by the concentration, and added to the phonon's other rates. A rate that is given for a frequency is a weighted mean over the phonons within about 12% of it, each scaled to it as the fourth power (or within about 20% and as the square, for the pure crystal's). So near a sharp resonance it can be far from the rate at that very frequency. Mass and bonds interfere, so their separate parts don't add up to the whole. A resonance here is a frequency at which one scattering channel's phase shift rises through an odd multiple of π/2, where that channel scatters as strongly as it can. It may be sharp or very broad, and is counted only if the shift goes on by at least 0.1π before it falls back. The shifts are found with the crystal's spectrum smoothed over about 0.2% of its highest frequency, so a resonance that needs a sharper feature of that spectrum, such as a flat band's edge, isn't counted. In 200 tests on coarser grids of frequencies and wavevectors, 96% gave the same result within 3%. In the others the lowest resonance moved by up to 60%, or was found on only one grid.", "The pure crystal was relaxed in each method, at 0 K and with no thermal expansion. HSE06's was relaxed in r²SCAN with the hybrid's change in the forces and stress added, as found in a supercell of 64 atoms.", "Its harmonic force constants come from moving each atom by ±0.02 Å, in r²SCAN in a supercell of 216 atoms. HSE06's and PBEsol's are those, plus the method's own difference from r²SCAN in 64 atoms. Each supercell has one k-point, away from Γ, and a cutoff of 420 eV. The dipoles' long-range part has VASP's Born charges in PBEsol, and the electronic permittivity in r²SCAN from our DFT code. It's multiplied by 0.97 in HSE06 and 0.83 in PBEsol, as fitted to their distant force constants.", "Its third- and fourth-order constants were fitted to the forces in small, randomly shaken supercells, in r²SCAN and in PBEsol. HSE06 has no fit of its own. It takes r²SCAN's, with the third order multiplied by 1.06, the ratio of the two methods' cubic forces in one shaken supercell.", "The conductivity is the lattice's alone, with three-phonon, four-phonon and natural isotope scattering, and is a mean over directions unless one is named. Relaxation times were summed over a mesh of 29,791 wavevectors, except in the three lowest branches, which our own script summed over 6,000 distinct ones that crowd towards Γ. There the three- and four-phonon rates are interpolated, with the three-phonon ones near Γ calculated on meshes two and four times as fine. For longer waves than were calculated, both are taken to fall as the square of the frequency. What the full solution of the Boltzmann equation adds to the relaxation times' result was taken from a mesh of 9,261 wavevectors, and the tunnelling between branches was added."], "known_error": "This method missed our pass mark against measurements at 300 K. For 11 impurities that give few free carriers, r²SCAN's added thermal resistivity is typically off by a factor of 1.6, either way, where the mark was 1.5. The worst three are off by 2.5 to 3, and the conductivity itself typically by 22%. Of 21 pairs of their samples that differ clearly, 15 are in the right order. A twelfth impurity gave no result. No interstitial is in that check. It's much worse for dopants that give free carriers. For five in Si, 3C-SiC and GaN, the measured added resistivity is typically four times r²SCAN's, and can be far more, probably because the carriers' own scattering is left out. So these values aren't those of a crystal with that many free carriers. The change in the force constants is cut off beyond the nearest atoms, in every method alike. Against r²SCAN's own forces for a frozen sound wave, on ten dopants, that put the bonds' part of the scattering off by about 10% in the middle of the acoustic band, and by a typical factor of 1.5 (2.7 at worst) at the lowest frequencies tested, either way. Against published calculations of 12 defects, r²SCAN's added resistivity is within 40% for nine. For three shallow dopants it's about two to four times smaller than theirs, which we haven't explained."}, "results": {"r²SCAN": {"mean_conductivity_at_300_K_without_free_carriers_W_per_m_K": {"pure": 788, "1e17 per cm³": 786, "1e18 per cm³": 770, "1e19 per cm³": 655, "1e20 per cm³": 359, "1e21 per cm³": 134}, "defects_per_cm3_that_lower_it_by": {"a tenth": 5.1e+18, "half": 7.7e+19}, "with_1e20_defects_per_cm3": {"fall_at_300_K_percent": 54, "added_thermal_resistivity_at_300_K_m_K_per_kW": 1.5, "conductivity_at_300_K_with_part_of_the_scattering_W_per_m_K": {"the change of the bonds alone, as if the guest had no mass": 380}, "other_conductivities_W_per_m_K": {"at 200 K": {"pure": 1530, "with_defects": 634}, "at 400 K": {"pure": 588, "with_defects": 295}, "at 600 K": {"pure": 414, "with_defects": 242}, "with boundaries that limit free paths to 20 nm, at 300 K": {"pure": 67.5, "with_defects": 53.8}, "with boundaries that limit free paths to 100 nm, at 300 K": {"pure": 216, "with_defects": 125}, "with boundaries that limit free paths to 1000 nm, at 300 K": {"pure": 535, "with_defects": 228}}, "below_which_half_of_the_heat_is_carried_by_relaxation_times_at_300_K": {"frequency_THz": {"pure": 11}, "free_path_nm": {"pure": 270}}, "mean_scattering_rates_of_phonons_at_300_K_per_ns": {"3 THz": {"by_the_defects": 0.32, "by_their_bonds_alone": 0.29, "in_the_pure_crystal": 5.4}, "4 THz": {"by_the_defects": 1.1, "by_their_bonds_alone": 1.0, "in_the_pure_crystal": 9.0}, "6 THz": {"by_the_defects": 8.0, "by_their_bonds_alone": 7.2, "in_the_pure_crystal": 19}, "8 THz": {"by_the_defects": 45, "by_their_bonds_alone": 38, "in_the_pure_crystal": 27}, "12 THz": {"by_the_defects": 210, "by_their_bonds_alone": 170, "in_the_pure_crystal": 39}, "16 THz": {"by_the_defects": 150, "by_their_bonds_alone": 110, "in_the_pure_crystal": 69}}}, "lowest_resonance": {"frequency_THz": 11}, "the_guest's_neighbours": [{"to": "1 N", "distance_Å": 1.23, "stretching_constant_eV_per_Å2": 71.6}, {"to": "2 B", "distance_Å": 1.51, "stretching_constant_eV_per_Å2": 19.1}], "principal_stiffnesses_against_moving_that_atom_alone_eV_per_Å2": {"C": [20.1, 41.1, 88.3]}}, "HSE06": {"mean_conductivity_at_300_K_without_free_carriers_W_per_m_K": {"pure": 879, "1e17 per cm³": 876, "1e18 per cm³": 856, "1e19 per cm³": 716, "1e20 per cm³": 383, "1e21 per cm³": 142}, "defects_per_cm3_that_lower_it_by": {"a tenth": 4.4e+18, "half": 6.9e+19}, "with_1e20_defects_per_cm3": {"fall_at_300_K_percent": 56, "added_thermal_resistivity_at_300_K_m_K_per_kW": 1.5, "conductivity_at_300_K_with_part_of_the_scattering_W_per_m_K": {"the change of the bonds alone, as if the guest had no mass": 405}, "other_conductivities_W_per_m_K": {"at 200 K": {"pure": 1720, "with_defects": 673}, "at 400 K": {"pure": 651, "with_defects": 316}, "at 600 K": {"pure": 460, "with_defects": 262}, "with boundaries that limit free paths to 20 nm, at 300 K": {"pure": 69.4, "with_defects": 55.3}, "with boundaries that limit free paths to 100 nm, at 300 K": {"pure": 226, "with_defects": 129}, "with boundaries that limit free paths to 1000 nm, at 300 K": {"pure": 579, "with_defects": 236}}, "below_which_half_of_the_heat_is_carried_by_relaxation_times_at_300_K": {"frequency_THz": {"pure": 11}, "free_path_nm": {"pure": 310}}, "mean_scattering_rates_of_phonons_at_300_K_per_ns": {"3 THz": {"by_the_defects": 0.34, "by_their_bonds_alone": 0.31, "in_the_pure_crystal": 4.7}, "4 THz": {"by_the_defects": 1.2, "by_their_bonds_alone": 1.1, "in_the_pure_crystal": 8.4}, "6 THz": {"by_the_defects": 9.0, "by_their_bonds_alone": 8.0, "in_the_pure_crystal": 16}, "8 THz": {"by_the_defects": 53, "by_their_bonds_alone": 44, "in_the_pure_crystal": 23}, "12 THz": {"by_the_defects": 220, "by_their_bonds_alone": 180, "in_the_pure_crystal": 35}, "16 THz": {"by_the_defects": 150, "by_their_bonds_alone": 110, "in_the_pure_crystal": 65}}}, "lowest_resonance": {"frequency_THz": 11}, "the_guest's_neighbours": [{"to": "1 N", "distance_Å": 1.22, "stretching_constant_eV_per_Å2": 76.3}, {"to": "2 B", "distance_Å": 1.51, "stretching_constant_eV_per_Å2": 20.7}], "principal_stiffnesses_against_moving_that_atom_alone_eV_per_Å2": {"C": [19.6, 41.4, 91.2]}}, "PBEsol": {"mean_conductivity_at_300_K_without_free_carriers_W_per_m_K": {"pure": 844, "1e17 per cm³": 841, "1e18 per cm³": 820, "1e19 per cm³": 678, "1e20 per cm³": 355, "1e21 per cm³": 127}, "defects_per_cm3_that_lower_it_by": {"a tenth": 4e+18, "half": 6.3e+19}, "with_1e20_defects_per_cm3": {"fall_at_300_K_percent": 58, "added_thermal_resistivity_at_300_K_m_K_per_kW": 1.6, "conductivity_at_300_K_with_part_of_the_scattering_W_per_m_K": {"the change of the bonds alone, as if the guest had no mass": 375}, "other_conductivities_W_per_m_K": {"at 200 K": {"pure": 1640, "with_defects": 608}, "at 400 K": {"pure": 626, "with_defects": 297}, "at 600 K": {"pure": 436, "with_defects": 246}, "with boundaries that limit free paths to 20 nm, at 300 K": {"pure": 69.5, "with_defects": 54.9}, "with boundaries that limit free paths to 100 nm, at 300 K": {"pure": 225, "with_defects": 127}, "with boundaries that limit free paths to 1000 nm, at 300 K": {"pure": 566, "with_defects": 225}}, "below_which_half_of_the_heat_is_carried_by_relaxation_times_at_300_K": {"frequency_THz": {"pure": 11}, "free_path_nm": {"pure": 290}}, "mean_scattering_rates_of_phonons_at_300_K_per_ns": {"3 THz": {"by_the_defects": 0.43, "by_their_bonds_alone": 0.4, "in_the_pure_crystal": 5.2}, "4 THz": {"by_the_defects": 1.5, "by_their_bonds_alone": 1.4, "in_the_pure_crystal": 9.2}, "6 THz": {"by_the_defects": 12, "by_their_bonds_alone": 10, "in_the_pure_crystal": 17}, "8 THz": {"by_the_defects": 71, "by_their_bonds_alone": 58, "in_the_pure_crystal": 23}, "12 THz": {"by_the_defects": 230, "by_their_bonds_alone": 180, "in_the_pure_crystal": 37}, "16 THz": {"by_the_defects": 150, "by_their_bonds_alone": 110, "in_the_pure_crystal": 69}}}, "lowest_resonance": {"frequency_THz": 10}, "the_guest's_neighbours": [{"to": "1 N", "distance_Å": 1.23, "stretching_constant_eV_per_Å2": 71.5}, {"to": "2 B", "distance_Å": 1.51, "stretching_constant_eV_per_Å2": 20.1}], "principal_stiffnesses_against_moving_that_atom_alone_eV_per_Å2": {"C": [17.7, 39.9, 85.1]}}}, "agreement": "At 300 K, 1e20 of these defects per cm³ lower the mean conductivity by 54% in r²SCAN, 56% in HSE06 and 58% in PBEsol. So the methods agree closely on the added resistivity, whose largest value is 1.11 times the smallest. The lowest resonance is at 11 THz in r²SCAN, 11 THz in HSE06 and 10 THz in PBEsol.", "structure": {"host": {"cell_in_Å": {"r²SCAN": {"a": 3.613}, "HSE06": {"a": 3.597}, "PBEsol": {"a": 3.607}}, "sites_in_r²SCAN": [["B", "4a", 0.0, 0.0, 0.0], ["N", "4c", 0.25, 0.25, 0.25]], "starting_structure": "a measured one from the Crystallography Open Database"}, "the_guest's_place_in_r²SCAN_as_fractions_of_the_cell": [0.25, 0.75, 0.914], "nearby_atoms_in_r²SCAN_in_Å_from_the_guest_with_x_along_a_and_y_in_the_plane_of_a_and_b": [["C", 0.0, 0.0, 0.0], ["N", 0.0, 0.0, -1.23], ["B", -1.0, 1.0, 0.52], ["B", 1.0, -1.0, 0.52], ["B", -1.0, -1.0, -1.71], ["B", 1.0, 1.0, -1.71], ["N", 0.0, 1.86, 1.3], ["N", -1.87, 0.0, 1.3], ["N", 1.86, 0.0, 1.3], ["N", 0.0, -1.87, 1.3], ["B", 0.92, 0.92, 2.18], ["B", -0.92, -0.92, 2.18], ["N", 1.78, 1.78, -0.61], ["N", -1.8, 1.79, -0.57], ["N", -1.79, -1.79, -0.61], ["N", 1.79, -1.8, -0.57]]}, "notes": {"on all the methods": ["These values are for this defect alone, spread at random, with no clusters or precipitates. The higher concentrations may be far more than the crystal can dissolve.", "A charged defect comes with free carriers or with other defects that balance its charge, and their own scattering is left out, as is any heat that carriers conduct. For a shallow dopant, the free carriers can scatter more than the dopant does.", "The charge's pull on the ions is included only within the supercell. In 16 tests in r²SCAN, carrying it on to 11 Å by Coulomb's law typically raised the added resistivity by about 10% (from −4 to +21%), so it's probably a little low here, unless other charges screen that pull. The rates at the lowest frequencies typically rose by half, and at most nearly threefold, while some others fell. In 56 more tests it moved the lowest resonance by over 10% in about a tenth, and at most by a factor of two.", "Scattering by the defect's spin, or by its hopping between equivalent distortions, is left out.", "Spin–orbit coupling is left out.", "In r²SCAN, the added resistivity at 1e20 per cm³ changes by 1.6% without the finest mesh of wavevectors, by relaxation times, and by 3.9% if the second neighbours' own force constants come from the strain alone.", "In the small supercell, one k-point leaves a force of up to 0.20 eV/Å in r²SCAN on the structure that was relaxed with several. So the defect feels its periodic images strongly there, and the other methods' differences from r²SCAN are less sure.", "The pure crystal's own force constants and scattering rates were calculated once beforehand, in 86 core-hours, which the runs below leave out.", "VASP prints its BRMIX warning once in a charged cell's first, rough run, since that starts from neutral atoms' density. That one is harmless."]}, "run_times": ["r²SCAN relaxation in VASP, 2 runs (65 to 217 atoms): 386 to 1,191 s each on 32 vCPUs (AMD EPYC).", "r²SCAN relaxation in VASP (65 atoms): 50 s on 16 vCPUs (AMD EPYC).", "r²SCAN force constants in VASP (65 atoms): 894 s on 16 vCPUs (AMD EPYC).", "the change in the force constants, and the supercell's stability, 8 runs: 1 to 2 s each on 4 vCPUs (AMD EPYC, Intel Xeon).", "r²SCAN force constants in VASP, 4 runs (217 atoms): 890 to 2,487 s each on 32 vCPUs (AMD EPYC, Intel Xeon).", "the T-matrix, and the Boltzmann equation in phono3py, 3 runs: 293 to 401 s each on 16 vCPUs (AMD EPYC, Intel Xeon).", "the scattering's phase shifts, for any resonances, 3 runs: 111 to 112 s each on 16 vCPUs (AMD EPYC).", "HSE06 relaxation in VASP (65 atoms): 276 s on 16 vCPUs (AMD EPYC).", "HSE06 single point, with the orbitals' phases, in VASP (65 atoms): 148 s on 16 vCPUs (AMD EPYC).", "HSE06 force constants in VASP (65 atoms): 1,623 s on 16 vCPUs (AMD EPYC).", "PBEsol relaxation in VASP (65 atoms): 75 s on 16 vCPUs (Intel Xeon).", "PBEsol force constants in VASP (65 atoms): 317 s on 16 vCPUs (AMD EPYC)."]}